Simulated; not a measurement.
{"formula": "La5Se7", "space_group": "C2/m", "property": "Bader charges", "method": {"name": "r²SCAN+rVV10, with Bader's analysis of the density", "program": "our DFT code", "known_error": "In our tests on over 100 crystals, our DFT code's and VASP's mean charges of an element differed by 0.01 e in the median, and by about 0.3 e at most, in perchlorates, where our DFT code's match a calculation with all the electrons."}, "notes": ["Sites are numbered by element in the order of the structure's list, and are given only where an element's atoms differ by 0.05 e or more.", "A Bader charge is not an oxidation state: in a salt it's usually smaller, and in an alloy it also counts how the atoms share the space.", "Our own script averages the atoms' charges, and gives any maximum of the density on a bond between two like atoms of a non-metal or metalloid to those atoms.", "Electrons between the atoms, as in an electride, count as an atom's unless the density has a maximum there."], "structure": {"cell": {"a": 14.17, "b": 4.189, "c": 12.566, "beta": 105.29}, "sites": [["La", "2a", 0, 0, 0], ["La", "4i", 0.1129, 0, 0.4217], ["La", "4i", 0.3014, 0, 0.1897], ["Se", "2d", 0, 0.5, 0.5], ["Se", "4i", 0.0429, 0, 0.7845], ["Se", "4i", 0.2608, 0, 0.6497], ["Se", "4i", 0.3404, 0, 0.9496]], "relaxed_in": "r²SCAN+rVV10", "starting_structure": "a calculated one, made by putting other elements into a structure from the Materials Project or the Crystallography Open Database and relaxing it with the learned potential PET-OMat"}, "values": {"mean_charges_e": {"La": 1.8, "Se": -1.28}, "charges_of_unlike_sites_e": {"La1": 1.78, "La2": 1.77, "La3": 1.83, "Se1": -1.31, "Se2": -1.24, "Se3": -1.32, "Se4": -1.28}, "mean_basin_volumes_Å3": {"La": 22.5, "Se": 35.3}}, "ground_state": {"method": "r²SCAN+rVV10", "program": "our DFT code", "energy_above_hull_meV_per_atom": 35, "magnetic_order": "none"}, "run_times": {"this_property": ["Our DFT code, r²SCAN+rVV10 single point with Bader charges (12 atoms, 288 k-points): 28 s on 16 vCPUs (AMD EPYC)."]}}